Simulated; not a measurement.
{"step": "SiH2Br* → SiHBr* + H*", "face": "C54-TiSi₂(111)", "about": "Part of a network of reactions for the thermal atomic layer deposition of TiSi2 on itself. The slab was cut from the crystal at rev-vdW-DF2's lattice (a = 4.805, b = 8.267, c = 8.541 Å), and is 6.9 Å thick, with its lowest 42% of atoms held and Si outermost. In rev-vdW-DF2 it had the lowest surface energy of 26 endings of 9 low-index faces that aren't polar, each in its smallest cell, at chemical potentials midway between those of the film's equilibria with its two neighbouring solids. In rev-vdW-DF2's tests of this slab with Cl, CO and an adatom, a finer k-mesh than the energies' moved an energy of adsorption by up to 0.01 eV (1.1%), a wider cell (where the site was the same) by 0.006 eV (0.5%), and more held layers by 0.04 eV (3.5%), where the percentages are of those energies' mean size. The film is taken to be this form of the crystal, though it may grow in another, or be amorphous.", "method": "Plane-wave PAW DFT in our DFT code. rev-vdW-DF2 made the structures and vibrations, from starts that learned potentials proposed, and r²SCAN+rVV10, optB88-vdW and RPBE are single points on those structures. optB88-vdW is close kin to rev-vdW-DF2, so their agreement shows little, and RPBE has no dispersion, so it binds large fragments too weakly. A star marks what is adsorbed. Each fragment is alone in its cell on a clean face, where a film that grows is crowded and rough. Energies are electronic, with no zero-point energy unless they say so. The slab is Ti24Si48, with its lowest 30 atoms held, in a cell of 1.36 nm² by 22.5 Å, with a dipole correction. Its k-mesh is 2×2 shifted for structures and 3×3 for energies, which are extrapolated from a Gaussian smearing of 0.2 eV. Each energy had a search for lower electronic states. rev-vdW-DF2's also tested for a magnet, and the other methods have spin only where it found one. Wavenumbers are with the slab held still, so by the reduced mass the stretch of a bond to one of its atoms is too low, by up to about half where that atom is much the lighter. Reactants and products are each at their lowest found, and apart, from runs that aren't among those timed here. Atoms count as bonded within 1.22 times the sum of their covalent radii plus 0.1 Å, and hollows of different stacking aren't told apart.", "search": "The learned potential PET-MAD began 18 scans and 40 guesses with the bonds half made, and refined the lowest, which it also tried at 24 other places. Another learned potential climbed from 32 copies of the lowest tops. DFT tried 3 of the lowest paths, and a lower one may exist. Moves between sites and conformers are taken to be faster than the step. One calculator jumped between all these structures, which is the likely cause of any warning on its trajectory's energy.", "known_errors": ["Against 15 barriers of small molecules on Ru, Rh, Ir and NiAl, derived from measurements (three are those of functionals that match molecular beams, one of them RPBE), the mean absolute error was 0.41 eV (46% of the mean size) in rev-vdW-DF2, 0.50 (55%) in r²SCAN+rVV10, 0.35 (39%) in optB88-vdW and 0.16 (18%) in RPBE. On average rev-vdW-DF2 put the 7 from the gas 0.56 eV (77%) too low, the 5 splittings on the surface 0.29 eV (31%) too low and the 3 recombinations 0.28 eV (22%) too high. In rev-vdW-DF2, 29 differences between them of over 0.2 eV (0.87 on average) were 58% off, and 86% had the right sign. So rev-vdW-DF2 missed our pass mark (0.2 eV and 25%, with differences under 50% off and 85% right in sign). RPBE met it. Trends between faces are barely tested. No measured case had a halogen, a precursor or a large ligand, or was on Mo or a silicide.", "A random 162 steps were searched again on PET-MAD alone, about three times as hard and from another seed. In rev-vdW-DF2 its top was over 0.1 eV lower (about 14% of a typical barrier) in 24, and that much higher in 11. Only 10 of the lower ones were converged saddles that lead to the products, and those were at most 0.5 eV lower.", "As a test of the program alone, VASP made r²SCAN+rVV10 single points on the same structures for 1099 steps of smaller fragments without spin. Its barriers differed from our DFT code's by a mean 0.004 eV (0.6% of their mean size), and by at most 0.03."], "outcome": "The top is a saddle that was converged on DFT's forces, with a negative curvature along its mode. DFT relaxations from its two sides gave the structures before and after it. Those could stop at 0.05 eV/Å, so either may be a shelf and no true minimum.", "top_above_the_reactants_eV": {"rev-vdW-DF2": 0.25, "r²SCAN+rVV10": 0.24, "optB88-vdW": 0.27, "RPBE": 0.19, "range": "0.08 eV, 34% of their mean size (0.03 eV without RPBE)"}, "reaction_energy_eV": {"rev-vdW-DF2": -0.21, "r²SCAN+rVV10": -0.3, "optB88-vdW": -0.17, "RPBE": -0.21, "range": "0.13 eV, 58% of their mean size (0.13 eV without RPBE)", "signs": "agree"}, "rates": {"about": "By transition-state theory, at kT/h over the highest in free energy of the top and the two sides, with no tunnelling, diffusion or count of equivalent paths. Where two fragments meet, a constant is per site, and is to be multiplied by both coverages. The adsorbate's atoms vibrate harmonically on a rigid slab, with imaginary modes and those under 50 cm⁻¹ raised to that, which understates the entropy of what is loosely bound.", "°C": [200, 300, 400], "forward": {"rev-vdW-DF2_zero_point_change_to_the_top_eV": -0.05, "rev-vdW-DF2_prefactor_over_the_top_at_300_°C_per_s": "2.9e+12", "log10_rate_constant_per_s": {"rev-vdW-DF2": [10.3, 10.7, 11.0], "r²SCAN+rVV10": [10.4, 10.8, 11.1], "optB88-vdW": [10.1, 10.5, 10.8], "RPBE": [11.0, 11.3, 11.5], "range": [0.9, 0.8, 0.7], "range_without_RPBE": [0.3, 0.3, 0.3]}}, "backward": {"rev-vdW-DF2_zero_point_change_to_the_top_eV": -0.02, "rev-vdW-DF2_prefactor_over_the_top_at_300_°C_per_s": "6.4e+12", "log10_rate_constant_per_s": {"rev-vdW-DF2": [8.1, 8.9, 9.5], "r²SCAN+rVV10": [7.3, 8.3, 9.0], "optB88-vdW": [8.3, 9.1, 9.7], "RPBE": [8.8, 9.5, 10.1], "range": [1.5, 1.2, 1.1], "range_without_RPBE": [1.0, 0.8, 0.7]}}}, "in_rev-vdW-DF2": {"apart": {"SiH2Br*": "Si to 1 Si and 1 Ti; Br to 1 Si", "H*": "H to 1 Si and 1 Ti", "SiHBr*": "Si to 2 Si and 1 Ti"}, "along_the_path": {"before": {"eV_against_the_top_on_the_structures_mesh": -0.07, "parting_Si1–H2_Å": 1.7, "bonded": "Si to 1 Si and 1 Ti; H to 1 Si"}, "top": {"eV_against_the_top_on_the_structures_mesh": 0.0, "parting_Si1–H2_Å": 2.34, "bonded": "Si to 2 Si and 1 Ti; H to 1 Si"}, "after": {"eV_against_the_top_on_the_structures_mesh": -0.01, "parting_Si1–H2_Å": 2.83, "bonded": "Si to 1 Si and 1 Ti; H to 1 Si"}}, "at_the_top": {"bonds_to_the_slab_Å": {"Si1–Ti(s)": [2.46], "Si1–Si(s)": [2.65, 2.72], "H2–Si(s)": [1.55]}, "own_bonds_Å": {"Si1–H3": 1.5, "Si1–Br4": 2.27}, "bader_charge_e": -0.75, "bader_charges_e": {"Si1": 1.14, "H2": -0.61, "H3": -0.62, "Br4": -0.66}, "work_function_eV": {"clean": 4.68, "with_it": 4.87}, "d_band_centre_of_the_bonded_atoms_when_clean_eV": 1.13, "largest_move_of_a_slab_atom_Å": 0.42, "wavenumbers_cm-1": "90i 29 44 87 263 342 384 495 548 739 1798 2094", "structure_Å": "Si1 0.00 0.00 1.42; H2 1.45 1.80 1.76; H3 0.73 -0.92 2.36; Br4 -1.42 1.08 2.84; Ti(s) -0.07 0.24 -1.03; Si(s) -1.68 -1.49 0.02; Si(s) 1.27 2.10 0.25"}}, "run_times": ["a search for a fragment's poses with the learned potential PET-MAD (76 atoms): 161 s on 16 vCPUs (AMD EPYC).", "a search for a step's saddles with the learned potential PET-MAD (76 atoms): 788 s on 16 vCPUs (AMD EPYC).", "rev-vdW-DF2 search for a saddle and its ends in our DFT code, with the learned potential PET-MAD choosing the steps (76 atoms): 389 s on 16 vCPUs (AMD EPYC).", "rev-vdW-DF2 relaxation of a slab in our DFT code (72 atoms): 25 s on 16 vCPUs (AMD EPYC).", "rev-vdW-DF2 single point on a slab in our DFT code, with a search for lower electronic states, 3 runs (72 to 76 atoms): 15 to 256 s each on 16 vCPUs (AMD EPYC).", "r²SCAN+rVV10 single point on a slab in our DFT code, with a search for lower electronic states, 2 runs (72 to 76 atoms): 68 to 135 s each on 16 vCPUs (AMD EPYC).", "optB88-vdW single point on a slab in our DFT code, with a search for lower electronic states, 2 runs (72 to 76 atoms): 23 to 50 s each on 16 vCPUs (AMD EPYC).", "RPBE single point on a slab in our DFT code, with a search for lower electronic states, 2 runs (72 to 76 atoms): 31 to 48 s each on 16 vCPUs (AMD EPYC).", "searches for saddles and their ends with a learned potential, and not DFT (76 atoms): 22 s on one shared H100.", "rev-vdW-DF2 force constants of an adsorbate by finite differences in our DFT code (76 atoms): 332 s on 16 vCPUs (AMD EPYC)."]}